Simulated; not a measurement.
{"formula": "Li8Nd7Ge10", "space_group": "Cmmm", "property": "optical response and colour of a metal", "method": {"name": "r²SCAN", "program": "our DFT code", "known_error": "In our tests on 21 metals, its reflectance near 633 nm missed the measured one by 4 percentage points in the median, but by 19 to 28 in copper, TiN and AuAl₂, and in an earlier test by 38 in VN."}, "notes": ["The spectrum is that of independent particles, without local fields or spin–orbit coupling. The free electrons' damping isn't calculated, but taken as 0.1 eV. The transitions between bands are smeared by 0.1 eV, and their lifetimes, which would smooth peaks and dips, are left out.", "A reflectance is a flat surface's at normal incidence, and the colour is that of its mirror reflection in daylight. They and ε are means over polarisations. The film is free-standing and has that mean ε, and the sunlight is AM1.5G. The sphere is far smaller than the wavelength, and a value for a range is a mean over photon energy.", "The 4f electrons of Nd are held in the core, so every transition from or to them is missing.", "The lowest plasmon is taken as the first energy at which ε₁ rises through zero with an ε₂ under 2, or under 5 if that zero is sharp. The strongest peak of energy loss can lie far higher. Over 8 eV ε₁ often grazes zero, so the plasmon can be many eV wide, and another zero could have counted. Its energy hasn't been tested against measurement.", "The remaining notes are on the crystal's structure and ground state.", "Nd is calculated as trivalent, with its 4f electrons held in the core, so their moment and levels are left out. Its PAW file is pslibrary's, regenerated with an added f projector that was set by agreement with VASP."], "values": {"unscreened_plasma_energy_of_free_electrons_eV": 1.94, "least_unscreened_plasma_energy_over_polarisations_eV": 1.16, "polarisation_of_plasmon_and_onset": "along c", "lowest_plasmon_eV": 14.36, "interband_onset_eV": null, "reflectance_percent": {"450 nm": 46, "550 nm": 47, "633 nm": 47, "650 nm": 46}, "permittivity_at_633_nm": {"ε1": 8.5, "ε2": 18}, "interband_ε2": {"0.5 eV": 42, "0.75 eV": 21, "1 eV": 17, "1.25 eV": 15, "1.5 eV": 15, "2 eV": 17, "3 eV": 14, "5 eV": 9.2}, "colour_CIELAB": {"L*": 74, "a*": 0, "b*": 1, "C*": 1}, "sunlight_absorbed_by_an_opaque_piece_percent": 53, "daylight_through_a_10_nm_film_percent": 26, "width_of_hyperbolic_range_eV": 0.0, "absorption_of_a_small_sphere_in_water_um2_per_um3": {"400 to 700 nm": 13, "700 to 1350 nm": 5.7}, "mean_interband_ε2_from_800_to_2500_nm": 20}, "structure": {"cell": {"a": 6.894, "b": 33.477, "c": 4.429}, "sites": [["Li", "8p", 0.1882, 0.3568, 0], ["Li", "8q", 0.1904, 0.0753, 0.5], ["Nd", "2a", 0, 0, 0], ["Nd", "4i", 0, 0.4423, 0], ["Nd", "4j", 0, 0.1608, 0.5], ["Nd", "4j", 0, 0.2795, 0.5], ["Ge", "4h", 0.3163, 0, 0.5], ["Ge", "4i", 0, 0.0938, 0], ["Ge", "4j", 0, 0.3733, 0.5], ["Ge", "8p", 0.1818, 0.2156, 0]], "relaxed_in": "r²SCAN", "starting_structure": "a measured one from the Crystallography Open Database"}, "ground_state": {"method": "r²SCAN", "program": "our DFT code", "energy_above_hull_meV_per_atom": 0, "magnetic_order_without_4f_moments": "none"}, "notes_on_the_results": {"notes": ["The free electrons' plasma energy is 1.94 eV (1.9 along a, 1.2 along b and 2.5 along c). The plasmon is given for light polarised along c, where the crystal conducts best. That polarisation's ε₁ first rises through zero at 1.05 eV, but with an ε₂ of 18 that is too damped to count as a plasmon. The lowest zero that is sharp, or has little loss, is the plasmon at 14.36 eV.", "For light polarised along c, the ε₂ of the transitions between bands is already over 1 at 0.3 eV, the lowest energy that is looked at, so no onset is given. A clear window, in which it stays under 1 just above the plasmon, is looked for only where the plasmon lies under 5 eV.", "At 633 nm, depending on the polarisation, it reflects 46% along a, 51% along b and 43% along c, a contrast of 8 points.", "The absorption of a small sphere of it in water has no strong, clear peak between 0.5 and 5 eV, but rises to 58 μm² per μm³ by 5 eV. The sphere's plasmon needs ε₁ near −3.5 and a small ε₂.", "From 3.15 eV to 4.51 eV, ε₁ is negative for one polarisation and positive for another, and that is the widest of several such stretches. But to count as hyperbolic it has to be larger in size than ε₂ in both, and no such range is 0.05 eV wide. Within that stretch it comes nearest at 3.46 eV, where ε is −3.5 + 15i along a, 0.83 + 13i along b and 2.9 + 12i along c."]}, "run_times": {"this_property": ["Our DFT code, r²SCAN single point with independent-particle optics (25 atoms, 120 k-points, 60-point k-mesh for the optics, 302 bands, k·p interpolation between the k-points): 84 s on 16 vCPUs (AMD EPYC)."]}}